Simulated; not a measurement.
{"formula": "CuGaSe2", "space_group": "I-42d", "property": "relaxed structure and ground state", "method": {"name": "BLYP", "program": "dft", "in_general": "The crystal is relaxed with density functional theory in a plane-wave PAW code, using BLYP, a GGA functional, with spin. DFT starts from a learned potential's guess (PET-MAD or PET-OMat) where that lies near the starting structure, and from the starting structure too where the guess goes far. A few collinear magnetic orders are tried wherever a moment survives, and the relaxation keeps the starting symmetry unless such an order lowers it. All this is at 0 K, for perfectly ordered crystals, without zero-point energy, spin–orbit coupling, a Hubbard U or long-range dispersion forces."}, "values": {"volume_Å3_per_atom": 24.17, "density_g_per_cm3": 5.0, "formation_energy_eV_per_atom": -0.511, "band_gap_eV": 0.0, "magnetic_order": "none"}, "structure": {"cell": {"a": 5.797, "c": 11.508}, "sites": [["Cu", "4a", 0, 0, 0], ["Ga", "4b", 0, 0, 0.5], ["Se", "8d", 0.2454, 0.25, 0.125]], "relaxed_in": "BLYP", "starting_structure": "a measured one from the Crystallography Open Database", "before_relaxation": {"space_group": "I-42d", "cell": {"a": 5.619, "c": 11.026}, "sites": [["Cu", "4a", 0, 0, 0], ["Ga", "4b", 0, 0, 0.5], ["Se", "8d", 0.2506, 0.25, 0.125]]}}, "measured": ["Measured at 293 K: a = 5.619 Å and c = 11.026 Å (Souilah et al., Journal of Solid State Chemistry, 2010; COD 1563485). The relaxed volume is 11.1% larger. In the measured cell, the relaxed fractional coordinates put every atom within 0.03 Å of its measured place."], "notes_on_the_results": {"notes": ["Relaxed CuGaSe₂: space group I-42d, 8 atoms in the primitive cell, 24.17 Å³ per atom, 5.00 g/cm³", "Neighbours: Cu has 4 Se at 2.49 Å [CuSe₄ tetrahedron]. Ga has 4 Se at 2.52 Å [GaSe₄ tetrahedron]. Se has 2 Cu at 2.49 Å and 2 Ga at 2.52 Å.", "Formation energy: −0.511 eV per atom, from fcc Cu (space group Fm-3m), α-Ga (space group Cmce) and trigonal Se (space group P3_121).", "Magnetism: no moments. No lower state came from starting with parallel spins.", "Band gap (BLYP): none, or under 0.05 eV, as the valence and conduction bands touch or nearly do. They are at most 0.01 eV apart, and the search goes no further. The density of states at the Fermi level, averaged over about 0.1 eV, is under 0.02 per eV per atom."]}, "run_times": {"this_calculation": ["BLYP single point, 5 runs (8 atoms): from 7 s (200 k-points, light settings) to 49 s (200 k-points, spin-polarised, light settings) on 4 vCPUs (Intel Xeon), summing to 1.7 min.", "BLYP relaxation, 2 runs (8 atoms): 20 s (200 k-points, 2 steps) and 34 s (5×5×5 k-mesh, 5 steps) on 4 vCPUs (Intel Xeon).", "BLYP single point with band energies, 4 runs (8 atoms, 245 k-points): from 11 s (bands at 14 k-points) to 28 s (bands at 106 k-points) on 4 vCPUs (Intel Xeon), summing to 71 s.", "BLYP single point with band energies (8 atoms, 245 k-points, bands at 338 k-points): 55 s on 16 vCPUs (Intel Xeon).", "Together these used 30 vCPU-minutes."]}}